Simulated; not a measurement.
{"formula": "Y5BiTe4", "space_group": "I4/mmm", "property": "band gap", "method": {"name": "HSE06, without phonons or spin–orbit coupling", "program": "dft", "known_error": "In our tests HSE06 closed several narrow gaps, of up to 0.3 eV, and an optical one of 0.75 eV. A zero can also be false where the real crystal has a lower symmetry."}, "notes": ["The calculation keeps the crystal's symmetry, so it could miss a gap that needs orbitals or charges to order, or atoms to pair."], "values": {"band_gap_eV": 0.0, "band_gap_with_spin_orbit_eV": null}, "structure": {"cell": {"a": 4.363, "c": 30.853}, "sites": [["Y", "2a", 0, 0, 0], ["Y", "4e", 0, 0, 0.2015], ["Y", "4e", 0, 0, 0.3999], ["Bi", "2b", 0, 0, 0.5], ["Te", "4e", 0, 0, 0.101], ["Te", "4e", 0, 0, 0.3005]], "relaxed_in": "r²SCAN+rVV10", "starting_structure": "a calculated one from the Alexandria database"}, "ground_state": {"method": "r²SCAN+rVV10", "program": "dft", "energy_above_hull_meV_per_atom": 24, "band_gap_eV": 0.0, "band_gap_with_spin_orbit_eV": 0.0, "magnetic_order": "none"}, "notes_on_the_results": {"notes": ["HSE06 with spin–orbit coupling wasn't run, since so plain a metal would have no gap with it either."]}, "run_times": {"this_property": ["HSE06 single point with band energies (10 atoms, 49 k-points, bands at 6 k-points): 25 s on 16 vCPUs (AMD EPYC)."]}}